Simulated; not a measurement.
{"formula": "K4NdAc3S8", "space_group": "R-3m", "property": "relaxed structure and formation energy", "method": {"name": "r²SCAN+rVV10", "program": "our DFT code", "known_error": "On compounds with a large volume per atom in our tests, it missed measured formation enthalpies by 0.06 eV per atom and volumes by 1.7% on average."}, "notes": ["A learned potential took the relaxation's first steps, and DFT finished it. No distortion of lower symmetry was looked for, except any that an order of spins or orbitals brings, so the crystal may be unstable against one.", "The values with spin–orbit coupling rest on a further run, with no atom moved. All the others leave it out. In our tests on six compounds, our DFT code and VASP differed by 0.01 eV per atom on average in the coupling's effect on the formation energy.", "The hull is built from a list of measured and predicted phases of these elements, in the same method. Most of those were relaxed by a learned potential and then loosely by DFT, which in a few left the potential's cell as it was.", "A label such as K1 counts that element's sites, in the structure's order.", "The formation energy is relative to bcc K, double hcp Nd, fcc Ac and orthorhombic S₈.", "Our list of phases has no other structure of this formula, so none was compared.", "Nd is calculated as trivalent, with its 4f electrons held in the core, so their moment and levels are left out. Its PAW file is pslibrary's, regenerated with an added f projector that was set by agreement with VASP.", "Holding 4f in the core leaves false steps in formation energy from one lanthanide to the next. The energy above the hull mostly cancels these steps. A frozen 4f shell overstates the lanthanides' contraction. In our r²SCAN tests against measured cells, insulators' volumes were typically 2% too large with Pr or Nd and 1 to 2% too small with Dy to Tm, against 0.5% too large with Y, La or Lu.", "Actinium has no stable isotope, so this crystal is radioactive.", "The gap in r²SCAN+rVV10 is usually too narrow, but the 4f levels that are left out, above all Pr's and Tb's, can really lie inside a wide gap, and make the real one narrower still.", "Its values with spin–orbit coupling are our DFT code's without it, plus the changes that VASP finds in r²SCAN, since our DFT code can't add it with our PAW files that hold 4f electrons in the core."], "caution": "Some of these results are doubtful; see the notes after them.", "structure": {"cell": {"a": 8.702, "c": 21.871}, "sites": [["K", "3a", 0, 0, 0], ["K", "9e", 0.5, 0, 0], ["Nd", "3b", 0, 0, 0.5], ["Ac", "9d", 0.5, 0, 0.5], ["S", "6c", 0, 0, 0.2401], ["S", "18h", 0.1615, 0.8385, 0.5716]], "relaxed_in": "r²SCAN+rVV10", "before_relaxation": {"source": "a calculated one from the Alexandria database", "space_group": "R-3m", "cell": {"a": 8.753, "c": 22.237}, "sites": [["K", "3a", 0, 0, 0], ["K", "9e", 0.5, 0, 0], ["Nd", "3b", 0, 0, 0.5], ["Ac", "9d", 0.5, 0, 0.5], ["S", "6c", 0, 0, 0.2385], ["S", "18h", 0.1617, 0.8383, 0.5702]]}}, "values": {"formation_energy_eV_per_atom": -2.176, "energy_above_hull_meV_per_atom": 6, "band_gap_eV": 2.95, "density_g_per_cm3": 4.3, "volume_Å3_per_atom": 29.88, "magnetic_order_without_4f_moments": "none", "formation_energy_with_spin_orbit_eV_per_atom": -2.162, "band_gap_with_spin_orbit_eV": 2.87, "dimensions_of_bonding": 3, "is_polar": false, "nearest_neighbours_Å": {"Nd–S": 2.9, "Ac–S": 2.98, "K–S": 3.23}, "neighbours": {"K1": "6 S at 3.32 Å [KS₆ octahedron, angles 85 to 95°]", "K2": "6 S at 3.23 Å [KS₆ octahedron, angles 81 to 99°]", "Nd": "6 S at 2.90 Å [NdS₆ octahedron, angles 87 to 93°]", "Ac": "6 S (2 at 2.98 and 4 at 2.99 Å) [AcS₆ octahedron, angles 83 to 97°]", "S1": "3 Ac at 2.98 Å and 3 K at 3.23 Å", "S2": "1 Nd at 2.90 Å, 2 Ac at 2.99 Å and 3 K (2 at 3.23 and 1 at 3.32 Å)"}, "lowest_mixture_of_other_formulas": [{"formula": "KAcS2", "space_group": "R-3m", "share_of_atoms": 0.75, "formation_energy_eV_per_atom": -2.193, "structure_is_by_analogy": true}, {"formula": "KNdS2", "space_group": "R-3m", "share_of_atoms": 0.25, "formation_energy_eV_per_atom": -2.15, "structure_is_from": "the Materials Project"}], "energy_above_that_mixture_meV_per_atom": 6}, "notes_on_the_results": {"notes": ["Through its 6 S, Nd shares edges with 6 Ac. Through its 6 S, Ac shares edges with 2 Nd and 4 Ac. That count leaves out K.", "No moments survive from a start with parallel spins.", "Whether the band gap is direct is left open, since the calculated cell is nearly 4 copies of a smaller one, whose bands it folds together.", "In VASP's r²SCAN, the gap with spin–orbit coupling is 2.92 eV, against 3.00 eV without it."]}, "run_times": {"relaxation_and_ground_state": ["The learned potential PET-OMat, first guess at the structure, which DFT may not use (16 atoms): 9 s on 4 vCPUs (AMD EPYC).", "Our DFT code, r²SCAN+rVV10 single point (16 atoms, 25 k-points, spin-polarised): 1.8 min on 4 vCPUs (Intel Xeon).", "Our DFT code, r²SCAN+rVV10 single point (16 atoms, 108 k-points): 20 s on 16 vCPUs (Intel Xeon).", "Our DFT code, r²SCAN+rVV10 relaxation (16 atoms, 25 k-points, 6 steps): 83 s on 16 vCPUs (Intel Xeon).", "Our DFT code, r²SCAN+rVV10 single point with band energies (16 atoms, 3×3×3 k-mesh, bands at 35 k-points): 20 s on 16 vCPUs (Intel Xeon).", "Our DFT code, r²SCAN+rVV10 single point with band energies (16 atoms, 3×3×3 k-mesh, bands at 3 k-points): 53 s on 4 vCPUs (Intel Xeon)."]}}